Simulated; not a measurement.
{"material": "Cu(001) on Ta-ended TaN(0001) (tungsten carbide structure)", "family": "metal films on conducting carbides and nitrides", "design": {"metal": "Cu(001)", "substrate": "theta-TaN(0001):Ta"}, "interface": "Cu(001) on Ta-ended TaN(0001) (tungsten carbide structure)", "metal_structure": "fcc", "model": "A clean film on a clean face, at 0 K. It is strained to a common cell with at least six of its atoms to a layer, and never to a smaller one or a multiple of that, even where the two lattices match, so it usually meets the face at many different sites. The work of adhesion is the work to part them, or twice the metal's surface energy if that is less. The contact angle follows from it by the Young–Dupré equation.", "method": "r²SCAN+rVV10 with PAW at 450 eV, in the DFT code. The learned potential PET-MAD searched for the face's reconstruction and the film's placing, and DFT relaxed the lowest that it found, with the ceramic's lower half held and the film's outer layers rigid. There is no dipole correction. Each material's crystal and surface energy, and an insulator's band edges, were calculated once beforehand, and aren't among this design's timed runs.", "check_against_measurements": {"summary": "The work of adhesion was compared with published wetting, mostly read at second hand (Samsonov 1980, Xiao 1996, Nicholas 1998, Frage 2002, and others). Nearly all is of liquid drops, whose works were divided by 0.78, the median ratio of the liquids' measured tensions to the calculated surface energies. Only six pairs on these crystals were scored, too few for a verdict. Changes between Ag, Cu, Co and Ni on TiN were 0.89 J/m² off, against 1.68 for predicting none. The one change of substrate was 2.7 J/m² off, against a single doubtful angle for Co on ZrN, so the least change is supported only for a change of metal. On TiN and TiC, Ag, Cu, Co and Sn came out 0.5 to 1.2 J/m² too high. Pairs that reacted in the laboratory or were disputed were left out, though some are allowed here, such as Co on TiC. The angle was not scored, and the height is unchecked. Those six are all on the rock salt structure. Two that were found later, Cu on Mo₂C and Ag on Ti₂SnC, were missed by 0.1 and 0.2 J/m². The second was calculated to wet fully, so its value is just twice silver's surface energy. The other structures are unchecked, as are films of Sb, Bi and compounds.", "properties": {"work of adhesion": {"bar": "missed, with an error in a change of 1.30 J/m² where at most 0.45 was allowed, on 4 independent changes where 8 were needed", "least_change_taken_as_resolved": "1.5 J/m²"}}}, "warnings": ["This face's ending names its highest atoms, or an ionic crystal's highest cation, which needn't make up its whole outer plane."], "work_of_adhesion_J_per_m2": 4.04, "work_to_part_J_per_m2": 4.73, "work_to_part_before_sides_relax_J_per_m2": 4.81, "work_to_part_by_PET_MAD_J_per_m2": 4.81, "given_back_as_sides_relax_J_per_m2": {"film": 0.06, "ceramic": 0.02}, "contact_angle_degrees": 0, "metal_surface_energy_J_per_m2": 2.02, "ceramic_surface_energy_mean_of_both_faces_J_per_m2": 4.51, "first_layer_above_highest_ceramic_atom_angstrom": 2.16, "first_layer_to_nearest_ceramic_atom": {"Cu–Ta": {"least_angstrom": 2.56, "mean_angstrom": 2.59, "film_atoms": 8, "film_atoms_near_the_least": 8, "near_means_within_angstrom": 0.35}, "Cu–N": {"least_angstrom": 3.62, "mean_angstrom": 3.74, "film_atoms": 8, "film_atoms_near_the_least": 8, "near_means_within_angstrom": 0.35}}, "in_the_top_angstrom_of_a_cell_of_the_bare_face": "1 Ta", "area_angstrom2": 52.0, "film_principal_strains": [0.0181, 0.0077], "angle_as_laid_between_film_shortest_in_plane_bond_and_face_shortest_repeat_degrees": 0.0, "k_mesh": [5, 3, 1], "crystals": ["TaN is indexed in P-6m2, with a = 2.930 Å, c = 2.880 Å, as DFT relaxed it. It started from the Crystallography Open Database's entry 1538016, which PET-MAD relaxed first."], "structure_relaxed_by_PET_MAD": {"cell_angstrom": [[4.395, -2.537, 0.0], [2.93, 10.149, 0.0], [0.0, 0.0, 25.441]], "elements": ["Ta", "Ta", "Ta", "Ta", "Ta", "Ta", "Ta", "N", "N", "N", "N", "N", "N", "N", "Ta", "Ta", "Ta", "Ta", "Ta", "Ta", "Ta", "N", "N", "N", "N", "N", "N", "N", "Ta", "Ta", "Ta", "Ta", "Ta", "Ta", "Ta", "N", "N", "N", "N", "N", "N", "N", "Cu", "Cu", "Cu", "Cu", "Cu", "Cu", "Cu", "Cu", "Cu", "Cu", "Cu", "Cu", "Cu", "Cu", "Cu", "Cu", "Cu", "Cu", "Cu", "Cu", "Cu", "Cu", "Cu", "Cu", "Cu", "Cu", "Cu", "Cu", "Cu", "Cu", "Cu", "Cu"], "positions_angstrom": [[4.419, 7.639, 12.389], [2.953, 5.096, 12.371], [5.848, 5.039, 12.392], [1.475, 2.53, 12.369], [4.396, 2.519, 12.415], [-0.008, -0.033, 12.374], [2.947, 0.008, 12.414], [5.855, 3.379, 10.925], [4.392, 0.847, 10.928], [2.931, 3.386, 10.929], [5.861, 8.464, 10.925], [1.463, 0.842, 10.929], [4.399, 5.927, 10.924], [2.926, 8.451, 10.924], [4.395, 7.613, 9.491], [2.93, 5.076, 9.49], [5.86, 5.076, 9.491], [1.464, 2.539, 9.492], [4.395, 2.538, 9.495], [0.0, 0.001, 9.49], [2.93, 0.001, 9.495], [5.86, 3.383, 8.089], [4.395, 0.846, 8.089], [2.93, 3.383, 8.089], [2.93, -1.692, 8.089], [1.465, 0.846, 8.089], [4.395, 5.92, 8.089], [2.93, 8.458, 8.089], [4.395, 7.612, 6.539], [2.93, 5.074, 6.539], [5.86, 5.074, 6.539], [1.465, 2.537, 6.539], [4.395, 2.537, 6.539], [0.0, -0.0, 6.539], [2.93, -0.0, 6.539], [5.861, 3.384, 5.5], [4.396, 0.846, 5.5], [2.931, 3.384, 5.5], [2.931, -1.691, 5.5], [1.466, 0.846, 5.5], [4.396, 5.921, 5.5], [2.931, 8.458, 5.5], [8.617, 7.371, 14.621], [9.894, 9.531, 14.64], [11.129, 11.714, 14.621], [12.378, 13.944, 14.595], [10.728, 6.052, 14.585], [12.018, 8.3, 14.582], [8.924, 13.08, 14.583], [10.238, 15.319, 14.594], [6.824, 6.864, 16.378], [8.106, 9.083, 16.373], [9.386, 11.299, 16.372], [10.666, 13.518, 16.377], [9.026, 5.585, 16.395], [10.32, 7.799, 16.423], [11.604, 10.022, 16.424], [12.874, 12.25, 16.398], [8.569, 7.333, 18.16], [9.851, 9.554, 18.16], [11.133, 11.774, 18.16], [12.415, 13.994, 18.16], [10.767, 6.065, 18.16], [12.048, 8.285, 18.16], [8.936, 13.042, 18.16], [10.217, 15.262, 18.16], [6.83, 6.858, 19.941], [8.111, 9.078, 19.941], [9.393, 11.298, 19.941], [10.675, 13.518, 19.941], [9.027, 5.589, 19.941], [10.309, 7.809, 19.941], [11.591, 10.029, 19.941], [12.872, 12.249, 19.941]]}, "structure_relaxed_by_DFT": {"cell_angstrom": [[4.395, -2.537, 0.0], [2.93, 10.149, 0.0], [0.0, 0.0, 25.441]], "elements": ["Ta", "Ta", "Ta", "Ta", "Ta", "Ta", "Ta", "N", "N", "N", "N", "N", "N", "N", "Ta", "Ta", "Ta", "Ta", "Ta", "Ta", "Ta", "N", "N", "N", "N", "N", "N", "N", "Ta", "Ta", "Ta", "Ta", "Ta", "Ta", "Ta", "N", "N", "N", "N", "N", "N", "N", "Cu", "Cu", "Cu", "Cu", "Cu", "Cu", "Cu", "Cu", "Cu", "Cu", "Cu", "Cu", "Cu", "Cu", "Cu", "Cu", "Cu", "Cu", "Cu", "Cu", "Cu", "Cu", "Cu", "Cu", "Cu", "Cu", "Cu", "Cu", "Cu", "Cu", "Cu", "Cu"], "positions_angstrom": [[4.424, 7.64, 12.371], [2.956, 5.094, 12.353], [5.849, 5.034, 12.373], [1.476, 2.527, 12.347], [4.397, 2.516, 12.385], [-0.007, -0.037, 12.355], [2.949, 0.009, 12.385], [5.855, 3.372, 10.914], [4.395, 0.845, 10.914], [2.934, 3.386, 10.918], [5.866, 8.466, 10.914], [1.463, 0.838, 10.918], [4.403, 5.93, 10.915], [2.924, 8.444, 10.915], [4.395, 7.613, 9.489], [2.93, 5.075, 9.487], [5.859, 5.073, 9.489], [1.465, 2.537, 9.487], [4.394, 2.536, 9.491], [-0.0, -0.002, 9.487], [2.93, 0.0, 9.491], [5.86, 3.383, 8.089], [4.395, 0.846, 8.089], [2.93, 3.383, 8.089], [2.93, -1.692, 8.089], [1.465, 0.846, 8.089], [4.395, 5.92, 8.089], [2.93, 8.458, 8.089], [4.395, 7.612, 6.539], [2.93, 5.074, 6.539], [5.86, 5.074, 6.539], [1.465, 2.537, 6.539], [4.395, 2.537, 6.539], [0.0, -0.0, 6.539], [2.93, -0.0, 6.539], [5.861, 3.384, 5.5], [4.396, 0.846, 5.5], [2.931, 3.384, 5.5], [2.931, -1.691, 5.5], [1.466, 0.846, 5.5], [4.396, 5.921, 5.5], [2.931, 8.458, 5.5], [8.614, 7.391, 14.568], [9.885, 9.536, 14.581], [11.11, 11.705, 14.57], [12.338, 13.924, 14.546], [10.685, 6.029, 14.527], [12.003, 8.307, 14.523], [8.923, 13.126, 14.526], [10.236, 15.364, 14.544], [6.801, 6.865, 16.313], [8.086, 9.086, 16.299], [9.372, 11.313, 16.298], [10.654, 13.537, 16.312], [9.016, 5.602, 16.331], [10.314, 7.808, 16.348], [11.594, 10.025, 16.349], [12.856, 12.251, 16.332], [8.558, 7.339, 18.073], [9.84, 9.56, 18.073], [11.122, 11.78, 18.073], [12.404, 14.0, 18.073], [10.756, 6.071, 18.073], [12.037, 8.291, 18.073], [8.924, 13.048, 18.073], [10.206, 15.268, 18.073], [6.819, 6.864, 19.853], [8.1, 9.084, 19.853], [9.382, 11.304, 19.853], [10.664, 13.524, 19.853], [9.016, 5.595, 19.853], [10.298, 7.815, 19.853], [11.58, 10.035, 19.853], [12.861, 12.255, 19.853]]}, "work_of_adhesion_is_capped": "The calculated work to part is larger than the metal's own work of cohesion, so the work of adhesion is the latter. The work to part is the interface's, and a margin of under about 0.1 J/m² doesn't settle which would break first.", "run_times": ["search of a film's placings with PET-MAD (74 atoms): 52 s on 16 vCPUs (AMD EPYC).", "r²SCAN+rVV10 relaxation of a slab, 5 runs (32 to 74 atoms): 68 to 441 s each on 16 vCPUs (AMD EPYC, Intel Xeon)."]}